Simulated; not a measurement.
{"formula": "Mg3Ag4Ga2", "space_group": "C2/m", "property": "plasma frequency and Fermi velocity", "method": {"name": "r²SCAN", "program": "The DFT code and BoltzTraP2 26.3.1", "known_error": "In our tests on 28 metals, its plasma frequencies missed the measured ones by 13% in the median and were mostly too high, most of all in the magnets Fe and FeSn, at 1.7 and 2.6 times the measured."}, "notes": ["BoltzTraP2 interpolated the bands from 2783 irreducible k-points. The sums over the Fermi surface are at 300 K, without spin–orbit coupling. The plasma frequency is Drude's, unscreened. All electrons are taken to have one mean free path λ, which isn't calculated. Correlations that make electrons heavier are left out."], "structure": {"cell": {"a": 9.954, "b": 4.543, "c": 8.521, "beta": 122.63}, "sites": [["Mg", "2a", 0, 0, 0], ["Mg", "4i", 0.3359, 0, 0.3298], ["Ag", "4i", 0.0588, 0, 0.3862], ["Ag", "4i", 0.2828, 0, 0.9376], ["Ga", "4i", 0.3876, 0, 0.7183]], "relaxed_in": "r²SCAN", "starting_structure": "a calculated one from the Alexandria database"}, "values": {"plasma_frequency_eV": 6.54, "rms_fermi_velocity_1e5_m_per_s": 10.5, "resistivity_times_mean_free_path_1e-16_ohm_m2": 12.6, "lowest_plasma_frequency_eV": 5.96, "highest_plasma_frequency_eV": 6.96, "resistivity_times_mean_free_path_along_best_axis_1e-16_ohm_m2": 11.6, "resistivity_times_mean_free_path_along_worst_axis_1e-16_ohm_m2": 14.6}, "ground_state": {"method": "r²SCAN", "program": "dft", "energy_above_hull_meV_per_atom": 30, "magnetic_order": "none"}, "notes_on_the_results": {"notes": ["The plasma frequency is 6.96 eV normal to the ab plane, 6.65 along b and 5.96 along a, with a root mean square of 6.54. On their own k-mesh, these sums have 0.27 states per eV and atom at the Fermi level.", "The resistivity times λ is 11.6 × 10⁻¹⁶ Ω m² at 2° from the normal to the ab plane, 11.8 along b and 14.6 at 2° from a, with a harmonic mean of 12.6."]}, "run_times": {"this_property": ["r²SCAN single point with band energies, 9 runs (9 atoms, 288 k-points): from 11 s (bands at 143 k-points) to 51 s (bands at 928 k-points) on 16 vCPUs (Intel Xeon), summing to 4.2 min.", "BoltzTraP2, band interpolation and Boltzmann transport, 4 runs (9 atoms, 6 bands): from 18 s (956 irreducible k-points) to 60 s (2,783 irreducible k-points) on 4 vCPUs (AMD EPYC), summing to 2.0 min.", "Together these used 75 vCPU-minutes."]}}